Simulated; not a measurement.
{"formula": "TaRuS4", "space_group": "Amm2", "property": "relaxed structure and formation energy", "method": {"name": "r²SCAN+rVV10", "program": "dft", "known_error": "On layered crystals in our tests, it missed measured formation enthalpies by 0.08 eV per atom and volumes by 1.9% on average. Its competing phases and elements may have used any of our builds. Put on one zero, their energies agreed within 0.13 meV per atom in nine of ten, but about one magnetic run in fifty ended in another state."}, "notes": ["A learned potential took the relaxation's first steps, and DFT finished it. No distortion of lower symmetry was looked for, except any that an order of spins or orbitals brings, so the crystal may be unstable against one.", "The values with spin–orbit coupling rest on a further run, with no atom moved. All the others leave it out.", "The hull is built from a list of measured and predicted phases of these elements, in the same method. Most of those were relaxed by a learned potential and then loosely by DFT, which in a few left the potential's cell as it was.", "In our tests the cohesive energies of 22 transition metals missed by 0.4 eV per atom on average, and a compound carries its elements' errors in proportion.", "The states at the Fermi level are averaged over about 0.1 eV.", "A label such as S1 counts that element's sites, in the structure's order.", "The formation energy is relative to hcp Ru, bcc Ta and orthorhombic S₈."], "caution": "Some of these results are doubtful; see the notes after them.", "values": {"formation_energy_eV_per_atom": -0.877, "energy_above_hull_meV_per_atom": 97, "cohesive_energy_eV_per_atom": 5.43, "band_gap_eV": 0.0, "states_at_fermi_level_per_eV_per_atom": 0.32, "unenhanced_sommerfeld_coefficient_mJ_per_K2_per_mol_of_atoms": 0.76, "density_g_per_cm3": 6.11, "volume_Å3_per_atom": 18.58, "magnetic_order": "none", "formation_energy_with_spin_orbit_eV_per_atom": -0.873, "band_gap_with_spin_orbit_eV": 0.0, "states_at_fermi_level_with_spin_orbit_per_eV_per_atom": 0.31, "dimensions_of_bonding": 2, "is_polar": true, "nearest_neighbours_Å": {"Ru–S": 2.38, "Ta–S": 2.41}, "neighbours": {"Ru": "6 S (2 at 2.38 and 4 at 2.39 Å) and 4 Ta (2 at 3.17 and 2 at 3.23 Å) [RuS₆ trigonal prism]", "Ta": "6 S (2 at 2.41 and 4 at 2.46 Å), 4 Ru (2 at 3.17 and 2 at 3.23 Å) and 2 Ta at 3.33 Å [TaS₆ trigonal prism]", "S1": "1 Ru at 2.38 Å and 2 Ta at 2.46 Å", "S2": "2 Ru at 2.39 Å and 1 Ta at 2.41 Å"}, "shortest_distances_of_other_pairs_Å": {"Ru–Ru": 3.33}, "lowest_mixture_of_other_formulas": [{"formula": "RuS2", "space_group": "Pa-3", "share_of_atoms": 0.5, "formation_energy_eV_per_atom": -0.74, "structure_is_from": "the Materials Project"}, {"formula": "TaS2", "space_group": "P6_3/mmc", "share_of_atoms": 0.5, "formation_energy_eV_per_atom": -1.209, "structure_is_from": "the Materials Project"}], "energy_above_that_mixture_meV_per_atom": 97}, "structure": {"cell": {"a": 3.333, "b": 12.255, "c": 5.458}, "sites": [["Ru", "2a", 0, 0, 0], ["Ta", "2b", 0.5, 0, 0.4935], ["S", "4d", 0, 0.1277, 0.3281], ["S", "4e", 0.5, 0.1207, 0.8429]], "relaxed_in": "r²SCAN+rVV10", "before_relaxation": {"source": "a calculated one from the Open Quantum Materials Database", "space_group": "Amm2", "cell": {"a": 3.344, "b": 13.087, "c": 5.484}, "sites": [["Ru", "2a", 0, 0, 0], ["Ta", "2b", 0.5, 0, 0.4918], ["S", "4d", 0, 0.1206, 0.3274], ["S", "4e", 0.5, 0.1135, 0.8421]]}}, "notes_on_the_results": {"notes": ["In a separate calculation of its elastic constants at 0 K, a strain lowered the structure's energy, so it came out mechanically unstable. These values are for it undistorted.", "Through its 6 S, Ru shares edges with 2 Ru and 4 Ta. Through its 6 S, Ta shares edges with 4 Ru and 2 Ta.", "The strongest bonds, judged by their lengths, form layers, and the shortest contact between those is S–S at 3.51 Å.", "Another structure of this formula, one built by analogy with a form of TaRuTe₄, in space group Pmn2_1, lies 12 meV per atom below the crystal. That structure has a formation energy of −0.889 eV per atom and 18.9 Å³ per atom, and is listed with 24 atoms in its primitive cell. On its own mesh of k-points, that structure's gap is zero in r²SCAN+rVV10 (a full calculation may find another magnetic order, and a gap that differs by about 1 eV).", "No lower state came from starting with parallel or opposed spins. The first, coarse run had moments, which died in the relaxation."]}, "run_times": {"relaxation_and_ground_state": ["The learned potential PET-MAD, first guess at the structure, which DFT may not use (6 atoms): 11 s on 4 vCPUs (AMD EPYC).", "r²SCAN+rVV10 single point, 6 runs (6 atoms): from 10 s (320 k-points, light settings) to 15 s (320 k-points, spin-polarised, light settings) on 4 vCPUs (AMD EPYC), summing to 74 s.", "r²SCAN+rVV10 single point, 4 runs (12 atoms, spin-polarised, light settings): from 8 s (160 k-points) to 14 s (192 k-points) on 16 vCPUs (AMD EPYC), summing to 45 s.", "r²SCAN+rVV10 relaxation, 3 runs (6 atoms): from 13 s (792 k-points, 4 steps) to 17 s (320 k-points, spin-polarised, 8 steps) on 16 vCPUs (AMD EPYC), summing to 45 s.", "r²SCAN+rVV10 single point with band energies (6 atoms, 384 k-points, bands at 328 k-points): 9 s on 16 vCPUs (AMD EPYC).", "r²SCAN+rVV10 single point with density of states (6 atoms, 243 k-points, 1,944-point k-mesh for the density of states): 8 s on 16 vCPUs (AMD EPYC).", "r²SCAN+rVV10+SOC single point with density of states (6 atoms, 243 k-points, 1,944-point k-mesh for the density of states): 15 s on 16 vCPUs (AMD EPYC).", "Together these used 38 vCPU-minutes."]}}